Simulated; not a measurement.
{"step": "CHCCHO* → CHCCO* + H*", "face": "Rh(100)", "about": "Part of a network of reactions for the thermal atomic layer deposition of Rh on itself. The slab was cut from the crystal at rev-vdW-DF2's lattice (a = 3.811 Å), and is 7.6 Å thick, with its lowest 60% of atoms held. In rev-vdW-DF2 its surface energy is 14% above that of the lowest face that was tried, (111). In rev-vdW-DF2's tests of this slab with Cl, CO and an adatom, a finer k-mesh than the energies' moved an energy of adsorption by up to 0.01 eV (0.6%), a wider cell (where the site was the same) by 0.007 eV (0.4%), and more held layers by 0.02 eV (1.1%), where the percentages are of those energies' mean size.", "method": "Plane-wave PAW DFT in our DFT code. rev-vdW-DF2 made the structures and vibrations, from starts that learned potentials proposed, and r²SCAN+rVV10, optB88-vdW and RPBE are single points on those structures. optB88-vdW is close kin to rev-vdW-DF2, so their agreement shows little, and RPBE has no dispersion, so it binds large fragments too weakly. A star marks what is adsorbed. Each fragment is alone in its cell on a clean face, where a film that grows is crowded and rough. Energies are electronic, with no zero-point energy unless they say so. The slab is Rh80, with its lowest 48 atoms held, in a cell of 1.16 nm² by 25 Å, with a dipole correction. Its k-mesh is 2×2 shifted for structures and 3×3 for energies, which are extrapolated from a Gaussian smearing of 0.2 eV. Each energy had a search for lower electronic states. rev-vdW-DF2's also tested for a magnet, and the other methods have spin only where it found one. Wavenumbers are with the slab held still, so by the reduced mass the stretch of a bond to one of its atoms is too low, by up to about half where that atom is much the lighter. Reactants and products are each at their lowest found, and apart, from runs that aren't among those timed here. Free molecules and solids were relaxed in rev-vdW-DF2 too, in cells and meshes of their own, and each method has one cutoff for them and the slab. Atoms count as bonded within 1.22 times the sum of their covalent radii plus 0.1 Å, and hollows of different stacking aren't told apart.", "search": "The learned potential PET-MAD began 18 scans and 40 guesses with the bonds half made, and refined the lowest, which it also tried at 24 other places. Another learned potential climbed from 32 copies of the lowest tops. DFT tried 3 of the lowest paths, and a lower one may exist. Moves between sites and conformers are taken to be faster than the step. One calculator jumped between all these structures, which is the likely cause of any warning on its trajectory's energy.", "known_errors": ["Against 15 barriers of small molecules on Ru, Rh, Ir and NiAl, derived from measurements (three are those of functionals that match molecular beams, one of them RPBE), the mean absolute error was 0.41 eV (46% of the mean size) in rev-vdW-DF2, 0.50 (55%) in r²SCAN+rVV10, 0.35 (39%) in optB88-vdW and 0.16 (18%) in RPBE. On average rev-vdW-DF2 put the 7 from the gas 0.56 eV (77%) too low, the 5 splittings on the surface 0.29 eV (31%) too low and the 3 recombinations 0.28 eV (22%) too high. In rev-vdW-DF2, 29 differences between them of over 0.2 eV (0.87 on average) were 58% off, and 86% had the right sign. So rev-vdW-DF2 missed our pass mark (0.2 eV and 25%, with differences under 50% off and 85% right in sign). RPBE met it. Trends between faces are barely tested. No measured case had a halogen, a precursor or a large ligand, or was on Mo or a silicide.", "A random 162 steps were searched again on PET-MAD alone, about three times as hard and from another seed. In rev-vdW-DF2 its top was over 0.1 eV lower (about 14% of a typical barrier) in 24, and that much higher in 11. Only 10 of the lower ones were converged saddles that lead to the products, and those were at most 0.5 eV lower.", "As a test of the program alone, VASP made r²SCAN+rVV10 single points on the same structures for 1099 steps of smaller fragments without spin. Its barriers differed from our DFT code's by a mean 0.004 eV (0.6% of their mean size), and by at most 0.03."], "outcome": "The top is a saddle that was converged on DFT's forces, with a negative curvature along its mode. DFT relaxations from its two sides gave the structures before and after it. Those could stop at 0.05 eV/Å, so either may be a shelf and no true minimum.", "top_above_the_reactants_eV": {"rev-vdW-DF2": 0.86, "r²SCAN+rVV10": 1.01, "optB88-vdW": 0.86, "RPBE": 0.56, "range": "0.45 eV, 55% of their mean size (0.15 eV without RPBE)"}, "top_above_the_free_molecule_eV": {"rev-vdW-DF2": -3.2, "r²SCAN+rVV10": -3.58, "optB88-vdW": -3.01, "RPBE": -2.13, "range": "1.45 eV, 49% of their mean size (0.57 eV without RPBE)", "signs": "agree"}, "reaction_energy_eV": {"rev-vdW-DF2": -0.02, "r²SCAN+rVV10": 0.03, "optB88-vdW": 0.0, "RPBE": -0.28, "range": "0.31 eV, of values near zero (0.05 eV without RPBE)", "signs": "too near zero to tell"}, "rates": {"about": "By transition-state theory, at kT/h over the highest in free energy of the top and the two sides, with no tunnelling, diffusion or count of equivalent paths. Where two fragments meet, a constant is per site, and is to be multiplied by both coverages. The adsorbate's atoms vibrate harmonically on a rigid slab, with imaginary modes and those under 50 cm⁻¹ raised to that, which understates the entropy of what is loosely bound.", "°C": [200, 300, 400], "forward": {"rev-vdW-DF2_zero_point_change_to_the_top_eV": -0.13, "rev-vdW-DF2_prefactor_over_the_top_at_300_°C_per_s": "5.7e+13", "log10_rate_constant_per_s": {"rev-vdW-DF2": [5.9, 7.3, 8.4], "r²SCAN+rVV10": [4.3, 6.1, 7.3], "optB88-vdW": [5.9, 7.3, 8.3], "RPBE": [9.1, 9.9, 10.6], "range": [4.8, 3.8, 3.3], "range_without_RPBE": [1.6, 1.2, 1.1]}}, "backward": {"rev-vdW-DF2_zero_point_change_to_the_top_eV": 0.01, "rev-vdW-DF2_prefactor_over_the_top_at_300_°C_per_s": "6.3e+12", "log10_rate_constant_per_s": {"rev-vdW-DF2": [3.3, 5.0, 6.2], "r²SCAN+rVV10": [2.3, 4.1, 5.4], "optB88-vdW": [3.5, 5.1, 6.2], "RPBE": [3.7, 5.3, 6.4], "range": [1.4, 1.2, 1.0], "range_without_RPBE": [1.2, 1.0, 0.8]}}, "from_the_gas": {"about": "Of an ideal gas that is trapped at every collision, and then either leaves or takes this step, on 15 sites a nm².", "collisions_per_site_and_s_at_10_Pa": [11000.0, 10000.0, 9200.0], "log10_chance_per_collision": {"rev-vdW-DF2": [0.0, 0.0, 0.0], "r²SCAN+rVV10": [0.0, 0.0, 0.0], "optB88-vdW": [0.0, 0.0, 0.0], "RPBE": [0.0, 0.0, 0.0], "range": [0.0, 0.0, 0.0], "range_without_RPBE": [0.0, 0.0, 0.0]}}}, "in_rev-vdW-DF2": {"apart": {"CHCCHO*": "C to 2 Rh (×2); C to 1 Rh; O to 2 Rh", "CHCCO*": "C to 2 Rh (×2); C to 1 Rh", "H*": "H to 2 Rh"}, "along_the_path": {"before": {"eV_against_the_top_on_the_structures_mesh": -0.36, "parting_C4–H5_Å": 1.12, "bonded": "C to 2 Rh (×2)"}, "top": {"eV_against_the_top_on_the_structures_mesh": 0.0, "parting_C4–H5_Å": 1.27, "bonded": "C to 2 Rh (×2); C to 1 Rh"}, "after": {"eV_against_the_top_on_the_structures_mesh": -0.79, "parting_C4–H5_Å": 2.85, "bonded": "C to 2 Rh (×2); C to 1 Rh; H to 3 Rh"}}, "at_the_top": {"bonds_to_the_slab_Å": {"C1–Rh(s)": [2.04, 2.09], "C3–Rh(s)": [2.02, 2.1], "C4–Rh(s)": [2.34]}, "own_bonds_Å": {"C1–H2": 1.1, "C1–C3": 1.42, "C3–C4": 1.45, "C4–H5": 1.27, "C4–O6": 1.21}, "bader_charge_e": -0.46, "bader_charges_e": {"C1": -0.21, "H2": 0.09, "C3": -0.2, "C4": 0.92, "H5": -0.03, "O6": -1.02}, "work_function_eV": {"clean": 5.37, "with_it": 5.62}, "d_band_centre_of_the_bonded_atoms_when_clean_eV": -1.69, "largest_move_of_a_slab_atom_Å": 0.12, "wavenumbers_cm-1": "310i 53 110 231 315 340 379 508 609 695 772 843 1032 1088 1212 1389 1708 2974", "structure_Å": "C1 0.00 0.00 1.52; H2 -0.04 -0.53 2.48; C3 -0.04 1.42 1.45; C4 -0.77 2.36 2.29; H5 -1.07 3.37 1.58; O6 -1.14 2.37 3.43; Rh(s) 1.29 -0.65 0.08; Rh(s) -1.37 -0.64 0.09; Rh(s) 1.30 2.07 0.08; Rh(s) -1.49 2.07 0.08"}}, "notes": ["No barrier was sought between the gas and its adsorbed state."], "run_times": ["a search for a fragment's poses with the learned potential PET-MAD (86 atoms): 706 s on 16 vCPUs (Intel Xeon).", "a search for a step's saddles with the learned potential PET-MAD (86 atoms): 549 s on 16 vCPUs (Intel Xeon).", "rev-vdW-DF2 search for a saddle and its ends in our DFT code, with the learned potential PET-MAD choosing the steps, 2 runs (86 atoms): 902 to 1,153 s each on 16 vCPUs (AMD EPYC).", "rev-vdW-DF2 relaxation of a slab in our DFT code (80 atoms): 67 s on 16 vCPUs (Intel Xeon).", "rev-vdW-DF2 single point on a slab in our DFT code, with a search for lower electronic states, 3 runs (80 to 86 atoms): 36 to 509 s each on 16 vCPUs (AMD EPYC).", "r²SCAN+rVV10 single point on a slab in our DFT code, with a search for lower electronic states, 2 runs (80 to 86 atoms): 157 to 303 s each on 16 vCPUs (AMD EPYC).", "optB88-vdW single point on a slab in our DFT code, with a search for lower electronic states, 2 runs (80 to 86 atoms): 129 to 154 s each on 16 vCPUs (Intel Xeon).", "RPBE single point on a slab in our DFT code, with a search for lower electronic states, 2 runs (80 to 86 atoms): 42 to 153 s each on 16 vCPUs (AMD EPYC, Intel Xeon).", "searches for saddles and their ends with a learned potential, and not DFT (86 atoms): 40 s on one shared H100.", "rev-vdW-DF2 force constants of an adsorbate by finite differences in our DFT code (86 atoms): 952 s on 16 vCPUs (AMD EPYC)."]}